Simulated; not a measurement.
{"formula": "Ti3Mn2Rh", "space_group": "P4/mmm", "property": "relaxed structure and formation energy", "method": {"name": "r²SCAN", "program": "dft", "known_error": "On magnetic metals in our tests, it missed measured formation enthalpies by 0.08 eV per atom and volumes by 2% on average. Its competing phases and elements may have used one too. Put on one zero, their energies agreed within 0.13 meV per atom in nine of ten, but about one magnetic run in fifty ended in another state."}, "notes": ["A learned potential took the relaxation's first steps, and DFT finished it. No distortion of lower symmetry was looked for, except any that an order of spins or orbitals brings, so the crystal may be unstable against one.", "The hull is built from a list of measured and predicted phases of these elements, in the same method. Most of those were relaxed by a learned potential and then loosely by DFT, which in a few left the potential's cell as it was.", "In our tests the cohesive energies of 22 transition metals missed by 0.4 eV per atom on average, and a compound carries its elements' errors in proportion.", "The states at the Fermi level are averaged over about 0.1 eV.", "A label such as Ti1 counts that element's sites, in the structure's order.", "The formation energy is relative to ω-Ti (lower in r²SCAN than its usual form), antiferromagnetic δ-Mn (lower in r²SCAN than its usual form) and fcc Rh.", "Our list of phases has no other structure of this formula, so none was compared.", "r²SCAN can give a metal moments that are too large, or that the real one lacks, and can choose the wrong order."], "values": {"formation_energy_eV_per_atom": -0.419, "energy_above_hull_meV_per_atom": 11, "cohesive_energy_eV_per_atom": 4.74, "band_gap_eV": 0.0, "states_at_fermi_level_per_eV_per_atom": 0.45, "unenhanced_sommerfeld_coefficient_mJ_per_K2_per_mol_of_atoms": 1.07, "density_g_per_cm3": 7.22, "volume_Å3_per_atom": 13.66, "magnetic_order": "ferrimagnetic", "kind_of_order_is_decided_in_this_method": true, "net_moment_μB_per_formula_unit": 0.65, "dimensions_of_bonding": 3, "is_polar": false, "nearest_neighbours_Å": {"Ti–Mn": 2.55, "Ti–Rh": 2.67}, "neighbours": {"Ti1": "8 Mn at 2.60 Å and 6 Ti (2 at 2.92 and 4 at 3.01 Å)", "Ti2": "4 Mn at 2.55 Å, 4 Rh at 2.67 Å and 6 Ti (1 at 2.92, 4 at 3.01 and 1 at 3.24 Å)", "Mn": "8 Ti (4 at 2.55 and 4 at 2.60 Å), 5 Mn at 3.01 Å and 1 Rh at 3.03 Å", "Rh": "8 Ti at 2.67 Å, 4 Rh at 3.01 Å and 2 Mn at 3.03 Å"}, "lowest_mixture_of_other_formulas": [{"formula": "Ti2MnRh", "space_group": "P4/mmm", "share_of_atoms": 0.667, "formation_energy_eV_per_atom": -0.583, "structure_is_from": "OQMD"}, {"formula": "TiMn", "space_group": "Pm-3m", "share_of_atoms": 0.333, "formation_energy_eV_per_atom": -0.124, "structure_is_by_analogy": true}], "energy_above_that_mixture_meV_per_atom": 11}, "structure": {"cell": {"a": 3.006, "c": 9.074}, "sites": [["Ti", "1a", 0, 0, 0], ["Ti", "2g", 0, 0, 0.3214], ["Mn", "2h", 0.5, 0.5, 0.166], ["Rh", "1d", 0.5, 0.5, 0.5]], "relaxed_in": "r²SCAN", "before_relaxation": {"source": "a calculated one from the Open Quantum Materials Database", "space_group": "P4/mmm", "cell": {"a": 2.997, "c": 9.073}, "sites": [["Ti", "1a", 0, 0, 0], ["Ti", "2g", 0, 0, 0.3189], ["Mn", "2h", 0.5, 0.5, 0.1657], ["Rh", "1d", 0.5, 0.5, 0.5]]}}, "notes_on_the_results": {"notes": ["The relaxed crystal is itself among the listed phases, one from OQMD."]}, "run_times": {"relaxation_and_ground_state": ["The learned potential PET-OMat, first guess at the structure, which DFT may not use (6 atoms): 12 s on 4 vCPUs (Intel Xeon).", "r²SCAN single point, 17 runs (spin-polarised): from 15 s (6 atoms, 128 k-points) to 16 min (12 atoms, 400 k-points, light settings) on 4 vCPUs, summing to 52 min.", "r²SCAN relaxation, 4 runs (6 atoms, spin-polarised): from 25 s (486 k-points, 6 steps) to 48 s (392 k-points, 12 steps) on 4 vCPUs (Intel Xeon), summing to 2.2 min.", "r²SCAN single point, 13 runs: from 5 s (6 atoms, 486 k-points, spin-polarised, light settings) to 53 s (12 atoms, 512 k-points, spin-polarised) on 4 vCPUs, summing to 4.0 min.", "r²SCAN single point with band energies (6 atoms, 1,024 k-points, bands at 247 k-points, spin-polarised): 59 s on 4 vCPUs (Intel Xeon Platinum 8375C).", "Together these used 3.9 vCPU-hours."]}}